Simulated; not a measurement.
{"formula": "Mg2V2O7", "space_group": "P-1", "property": "point defect", "of": {"defect": "Li on Mg's site", "site": ["Mg", "2i", 0.012, 0.2896, 0.084]}, "method": {"name": "DD-RSH-CAM supercell at one k-point, with the atoms relaxed from where r²SCAN left them after a search in PBEsol, and corrected for its size, with r²SCAN's changes of energy in a larger supercell of 176 atoms", "program": "VASP 6.6.1, with our DFT code for the band gap and the permittivities, and pydefect 0.10.1 for the correction", "known_error": "Four deep acceptors' levels were 0.4 to 1.2 eV deeper than measured; those tests had no larger supercell and no relaxation in the hybrid."}, "notes": ["An element's sites are numbered in the order in which the structure lists them.", "The remaining notes are on the crystal's structure and ground state.", "A real form can lie above another if it is made at high pressure or temperature. DFT can also misrank two forms, as r²SCAN puts rutile above anatase, and hcp Co above bcc.", "In our tests on thirteen oxides of pentavalent V, the gap in r²SCAN was from 13% narrower than the measured one to 30% wider, and more often wider."], "caution": "Some of these results are doubtful; see the notes after them.", "values": {"stable_charges": null, "transition_levels": null}, "structure": {"cell": {"a": 4.93, "b": 5.407, "c": 10.593, "alpha": 101.01, "beta": 102.38, "gamma": 98.56}, "sites": [["Mg", "2i", 0.012, 0.2896, 0.084], ["Mg", "2i", 0.0738, 0.2869, 0.5832], ["V", "2i", 0.3575, 0.2905, 0.8634], ["V", "2i", 0.4621, 0.1524, 0.3598], ["O", "2i", 0.1325, 0.4599, 0.7863], ["O", "2i", 0.1925, 0.0784, 0.933], ["O", "2i", 0.2095, 0.0543, 0.4379], ["O", "2i", 0.2642, 0.6147, 0.5402], ["O", "2i", 0.2929, 0.5813, 0.0449], ["O", "2i", 0.317, 0.2636, 0.2345], ["O", "2i", 0.3981, 0.1193, 0.7096]], "relaxed_in": "r²SCAN", "starting_structure": "a measured one from the Crystallography Open Database"}, "ground_state": {"method": "r²SCAN", "program": "our DFT code", "energy_above_hull_meV_per_atom": 9, "magnetic_order": "none"}, "notes_on_the_results": {"notes": ["Charges from +3 to −1 were calculated, in a supercell of 88 atoms whose images lie 10.5 Å apart. There, at one mean-value k-point, away from Γ, VASP relaxed 105 defect structures with PBEsol, and then, with r²SCAN, the best at each charge that the defect held. A relaxation stops, often at its first step in the second functional, once it is predicted to gain under 4 meV more in the first or 8 meV in the second, and that gain is counted. One that runs out of steps may have up to 50 meV left. The size correction (after Kumagai and Oba) uses a static permittivity of 7.6 to 18.7 by axis. Each of two sites of Mg had its own search through the charges. The numbers here are for the site Mg1, on which the defect costs least in r²SCAN, to within 0.05 eV, at a charge of +1.", "VASP then relaxed the perfect cell and six of the defect's structures in DD-RSH-CAM, on the same lattice. The perfect cell's atoms moved by up to 0.21 Å, which gained 1.37 eV, and the defect's structures were given the same moves beforehand. The valence-band top is the perfect cell's highest level, moved by r²SCAN's step from its k-point to the true top. The gap of 6.57 eV is DD-RSH-CAM's by our DFT code on r²SCAN's structure, plus the 0.45 eV by which relaxing widened it at the cell's k-point. DD-RSH-CAM's share of exact exchange falls from 100% at short range to 27% at long range, which is the inverse of the crystal's electronic permittivity, and is half way between at 0.4 Å. Where a band edge is made of d levels whose shell isn't full, DD-RSH-CAM's gap can be far too wide: by 1 to 3 eV in the monoxides from MnO to NiO (Liu et al., 2020, J. Phys.: Condens. Matter 32, 015502). In our tests it is 0.7 eV too wide in TiO₂, whose shell is empty, and in LiCoO₂, whose cobalt has no moment, it is 6.5 eV where HSE06 gives 4.2.", "With r²SCAN, VASP also relaxed the states that are stable or nearly so in a larger supercell, of 176 atoms whose images lie 13.2 Å apart, and corrected them likewise. That changed their energies by +0.28 eV at +3, +0.09 eV at +2, +0.12 eV at +1, +0.04 eV at 0 and +0.02 eV at −1. DD-RSH-CAM wasn't run in that cell, and its energies at those charges are given the same changes. A still larger cell might move a level by up to as much again, either way.", "Its levels in DD-RSH-CAM aren't settled, since not every run finished soundly.", "Counting from the valence-band top, the study from r²SCAN's energies, in HSE06's gap of 4.3 eV, has (+3/+2) at 0.12 eV; (+2/+1) at 1.12 eV; (+1/0) at 1.15 eV; (0/−1) at 1.16 eV. That puts (+3/+2) 4.19 eV, (+2/+1) 3.19 eV, (+1/0) 3.17 eV and (0/−1) 3.16 eV below HSE06's conduction-band bottom. That study's energy at a charge of 0 isn't plain r²SCAN's, whose self-interaction tends to spread a carrier. The trapped hole's energy is taken from its orbital, as calculated in the same structure without that carrier.", "These further numbers aren't settled. A state at a charge of +2 isn't counted, since in the hybrid even the atoms far from the defect moved a long way. If it is counted, then by DD-RSH-CAM's own states, at +3, +2, +1, 0 and −1, (+3/+2) lies 1.31 eV above the valence-band top, the metastable (0/−1) lies 2.25 eV above the valence-band top and (+2/−1) lies 2.46 eV above the valence-band top.", "The remaining notes are on the crystal's structure and ground state.", "The crystal lies 9 meV per atom above another structure of this formula, a measured one (COD 9009746) in space group P2_1/c."]}, "run_times": {"this_property": ["Our DFT code, r²SCAN DFPT permittivity and Born charges with their ground state (22 atoms, 40 k-points, further k-points of its own for the field's response): 9 s on 16 vCPUs (AMD EPYC).", "Our DFT code, RPA@r²SCAN dielectric matrix at one q-point with its ground state (22 atoms, 4 k-points, 1,107 empty bands, 150 eV screening cutoff): 42 s on 16 vCPUs (AMD EPYC).", "Our DFT code, DD-RSH-CAM single point (22 atoms, 24 k-points): 95 s on 16 vCPUs (AMD EPYC).", "Our DFT code, DD-RSH-CAM's screened stand-in single point with band energies (22 atoms, 24 k-points, bands at 5 k-points): 2.0 min on 16 vCPUs (AMD EPYC).", "Our DFT code, r²SCAN single point (22 atoms, 40 k-points): 23 s on 4 vCPUs (Intel Xeon).", "Our DFT code, HSE06 single point with band energies (22 atoms, 24 k-points, bands at 5 k-points): 97 s on 16 vCPUs (AMD EPYC).", "Our DFT code, r²SCAN single point with band energies (22 atoms, 84 k-points, bands at 4 k-points): 7 s on 16 vCPUs (AMD EPYC).", "Our DFT code, r²SCAN DFPT Γ-point phonons, permittivity and Born charges with their ground state (22 atoms, 40 k-points, further k-points of its own for the field's response): 5 s on one H100 GPU.", "pydefect, finite-size charge corrections, 133 runs: 2 to 5 s each on 4 vCPUs (AMD EPYC), summing to 5.5 min.", "Its runs, timed or not, include those on the perfect crystal, and the semilocal search for the defect's structures."]}}